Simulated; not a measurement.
{"series": "recombinative desorption, as the face changes (reaction: Br* + H* → HBr(g); crystal: Si; cover of the other sites: H; site's atoms: Ge and Ge)", "what_changes": "the face", "about": "These values are gathered from the members' own records, and the series may have further members that aren't given here. A pair of members is compared in the methods that have both. The methods disagree on it if two put it in opposite orders, each by more than any stated margin, and it's otherwise too close to tell if one is within that margin. Signs are counted likewise. A percentage is null where the mean size is within the margin. Agreement between methods doesn't show that they're right.", "quantities": [{"quantity": "the barrier from the lowest earlier minimum on the surface to the saddle, in eV", "methods_and_checks": [{"for": ["(001)-2×1 with rebonded SB steps, at two neighbouring rebonded atoms at a step's foot (Ge–Br and Ge–H)", "(111), at two neighbouring top atoms (Ge–Br and Ge–H)"], "about": "Plane-wave PAW DFT on slabs in the DFT code, with no zero-point terms. A learned potential proposed the structures, r²SCAN+rVV10 converged them, and any other method is a single point on those. This sort of step missed our check against measurements. Against 6 measured barriers to the desorption of H₂ from Si, Ge and diamond, and of HCl and HBr from Ge, with zero-point terms added and the lowest of our mechanisms for each, r²SCAN+rVV10 was off by 0.33 eV on average (15% of their mean size), and too high in 4. On the same structures the error was 0.34 eV (15%) in HSE06-D3(BJ), 0.43 eV (19%) in rev-vdW-DF2, 0.49 eV (21%) in RPBE. Of 8 differences over 0.3 eV between those cases, r²SCAN+rVV10 had the right sign in 8, and was off by 0.63 eV (39%) on average. Most of the references rest on desorption peaks with an assumed prefactor, and are uncertain by about 15%. The largest misses, on diamond, are each for one mechanism. RPBE has no dispersion term, so can put a state that dispersion binds, as it does a large adsorbed molecule, far too high. The methods' agreement is therefore also counted without it."}, {"for": ["(001)-2×1 with unrebonded SB steps, at two neighbouring atoms of a step's edge (Ge–Br and Ge–H)", "(001)-2×1, at the two atoms of one dimer (Ge–Br and Ge–H)", "(110), at two bonded surface atoms (Ge–Br and Ge–H)"], "about": "Plane-wave PAW DFT on slabs in the DFT code, with no zero-point terms. A learned potential proposed the structures, r²SCAN+rVV10 converged them, and any other method is a single point on those. This sort of step missed our check against measurements. Against 6 measured barriers to the desorption of H₂ from Si, Ge and diamond, and of HCl and HBr from Ge, with zero-point terms added and the lowest of our mechanisms for each, r²SCAN+rVV10 was off by 0.33 eV on average (15% of their mean size), and too high in 4. On the same structures the error was 0.34 eV (15%) in HSE06-D3(BJ), 0.43 eV (19%) in rev-vdW-DF2, 0.49 eV (21%) in RPBE. Of 8 differences over 0.3 eV between those cases, r²SCAN+rVV10 had the right sign in 8, and was off by 0.63 eV (39%) on average. Most of the references rest on desorption peaks with an assumed prefactor, and are uncertain by about 15%. The largest misses, on diamond, are each for one mechanism. RPBE has no dispersion term, so can put a state that dispersion binds, as it does a large adsorbed molecule, far too high. The methods' agreement is therefore also counted without it. A value “on a cluster” is a hybrid's on the slab, corrected to the named method on a cluster that is cut from it, and so isn't independent of that hybrid's."}], "members": [{"member": "(001)-2×1 with rebonded SB steps, at two neighbouring rebonded atoms at a step's foot (Ge–Br and Ge–H)", "note": "The path rises with no saddle."}, {"member": "(001)-2×1 with unrebonded SB steps, at two neighbouring atoms of a step's edge (Ge–Br and Ge–H)", "note": "Its own record lists a doubt. Its saddle is very loose, or another motion's.", "r²SCAN+rVV10": 2.42, "CCSD(T) on a cluster": 2.67, "HSE06-D3(BJ)": 2.44, "rev-vdW-DF2": 2.1, "RPBE": 1.82, "ωB97M-V on a cluster": 2.62}, {"member": "(001)-2×1, at the two atoms of one dimer (Ge–Br and Ge–H)", "note": "Its own record lists a doubt. Its saddle is very loose, or another motion's.", "r²SCAN+rVV10": 2.05, "CCSD(T) on a cluster": 2.07, "HSE06-D3(BJ)": 2.01, "rev-vdW-DF2": 1.74, "RPBE": 1.72, "ωB97M-V": 2.07}, {"member": "(110), at two bonded surface atoms (Ge–Br and Ge–H)", "r²SCAN+rVV10": 2.05, "CCSD(T) on a cluster": 2.19, "HSE06-D3(BJ)": 2.05, "rev-vdW-DF2": 1.77, "RPBE": 1.72, "ωB97M-V on a cluster": 2.18}, {"member": "(111), at two neighbouring top atoms (Ge–Br and Ge–H)", "r²SCAN+rVV10": 2.4, "HSE06-D3(BJ)": 2.47, "rev-vdW-DF2": 2.2, "RPBE": 2.15}], "agreement": {"margin": 0.03, "all methods but CCSD(T) on a cluster and RPBE and ωB97M-V on a cluster": {"on_each_member's_sign": {"agree": 4, "disagree": 0}, "on_each_pair's_order": {"agree": 4, "disagree": 0, "too_close_to_tell": 2}}, "all methods": {"on_each_member's_sign": {"agree": 4, "disagree": 0}, "on_each_pair's_order": {"agree": 4, "disagree": 0, "too_close_to_tell": 2}}, "HSE06-D3(BJ) against r²SCAN+rVV10": {"on_each_member's_sign": {"agree": 4, "disagree": 0}, "on_each_pair's_order": {"agree": 4, "disagree": 0, "too_close_to_tell": 2}, "mean_difference": 0.0125, "mean_absolute_difference_as_percent_of_the_mean_size": 1.5, "mean_absolute_difference_in_changes_between_members_as_percent_of_their_mean_size": 24.0}, "rev-vdW-DF2 against r²SCAN+rVV10": {"on_each_member's_sign": {"agree": 4, "disagree": 0}, "on_each_pair's_order": {"agree": 4, "disagree": 0, "too_close_to_tell": 2}, "mean_difference": -0.277, "mean_absolute_difference_as_percent_of_the_mean_size": 12.4, "mean_absolute_difference_in_changes_between_members_as_percent_of_their_mean_size": 26.7}, "RPBE against r²SCAN+rVV10": {"on_each_member's_sign": {"agree": 4, "disagree": 0}, "on_each_pair's_order": {"agree": 4, "disagree": 0, "too_close_to_tell": 2}, "mean_difference": -0.377, "mean_absolute_difference_as_percent_of_the_mean_size": 16.9, "mean_absolute_difference_in_changes_between_members_as_percent_of_their_mean_size": 71.9}, "CCSD(T) on a cluster against r²SCAN+rVV10": {"on_each_member's_sign": {"agree": 3, "disagree": 0}, "on_each_pair's_order": {"agree": 2, "disagree": 0, "too_close_to_tell": 1}, "mean_difference": 0.137, "mean_absolute_difference_as_percent_of_the_mean_size": 6.3, "mean_absolute_difference_in_changes_between_members_as_percent_of_their_mean_size": 62.2}, "ωB97M-V on a cluster against r²SCAN+rVV10": {"on_each_member's_sign": {"agree": 2, "disagree": 0}, "on_each_pair's_order": {"agree": 1, "disagree": 0}, "mean_difference": 0.165, "mean_absolute_difference_as_percent_of_the_mean_size": 7.4, "mean_absolute_difference_in_changes_between_members_as_percent_of_their_mean_size": 18.9}}}, {"quantity": "the largest rise on the whole way from the reactants to the products, any desorption included, in eV", "methods_and_checks": [{"for": ["(001)-2×1 with rebonded SB steps, at two neighbouring rebonded atoms at a step's foot (Ge–Br and Ge–H)", "(111), at two neighbouring top atoms (Ge–Br and Ge–H)"], "about": "Plane-wave PAW DFT on slabs in the DFT code, with no zero-point terms. A learned potential proposed the structures, r²SCAN+rVV10 converged them, and any other method is a single point on those. This sort of step missed our check against measurements. Against 6 measured barriers to the desorption of H₂ from Si, Ge and diamond, and of HCl and HBr from Ge, with zero-point terms added and the lowest of our mechanisms for each, r²SCAN+rVV10 was off by 0.33 eV on average (15% of their mean size), and too high in 4. On the same structures the error was 0.34 eV (15%) in HSE06-D3(BJ), 0.43 eV (19%) in rev-vdW-DF2, 0.49 eV (21%) in RPBE. Of 8 differences over 0.3 eV between those cases, r²SCAN+rVV10 had the right sign in 8, and was off by 0.63 eV (39%) on average. Most of the references rest on desorption peaks with an assumed prefactor, and are uncertain by about 15%. The largest misses, on diamond, are each for one mechanism. RPBE has no dispersion term, so can put a state that dispersion binds, as it does a large adsorbed molecule, far too high. The methods' agreement is therefore also counted without it."}, {"for": ["(001)-2×1 with unrebonded SB steps, at two neighbouring atoms of a step's edge (Ge–Br and Ge–H)", "(001)-2×1, at the two atoms of one dimer (Ge–Br and Ge–H)", "(110), at two bonded surface atoms (Ge–Br and Ge–H)"], "about": "Plane-wave PAW DFT on slabs in the DFT code, with no zero-point terms. A learned potential proposed the structures, r²SCAN+rVV10 converged them, and any other method is a single point on those. This sort of step missed our check against measurements. Against 6 measured barriers to the desorption of H₂ from Si, Ge and diamond, and of HCl and HBr from Ge, with zero-point terms added and the lowest of our mechanisms for each, r²SCAN+rVV10 was off by 0.33 eV on average (15% of their mean size), and too high in 4. On the same structures the error was 0.34 eV (15%) in HSE06-D3(BJ), 0.43 eV (19%) in rev-vdW-DF2, 0.49 eV (21%) in RPBE. Of 8 differences over 0.3 eV between those cases, r²SCAN+rVV10 had the right sign in 8, and was off by 0.63 eV (39%) on average. Most of the references rest on desorption peaks with an assumed prefactor, and are uncertain by about 15%. The largest misses, on diamond, are each for one mechanism. RPBE has no dispersion term, so can put a state that dispersion binds, as it does a large adsorbed molecule, far too high. The methods' agreement is therefore also counted without it. A value “on a cluster” is a hybrid's on the slab, corrected to the named method on a cluster that is cut from it, and so isn't independent of that hybrid's."}], "members": [{"member": "(001)-2×1 with rebonded SB steps, at two neighbouring rebonded atoms at a step's foot (Ge–Br and Ge–H)", "note": "No saddle was found. Its own record lists a doubt.", "r²SCAN+rVV10": 2.56, "HSE06-D3(BJ)": 2.62, "rev-vdW-DF2": 2.4, "RPBE": 2.06}, {"member": "(001)-2×1 with unrebonded SB steps, at two neighbouring atoms of a step's edge (Ge–Br and Ge–H)", "note": "Its own record lists a doubt.", "r²SCAN+rVV10": 2.54, "HSE06-D3(BJ)": 2.64, "rev-vdW-DF2": 2.45, "RPBE": 1.88}, {"member": "(001)-2×1, at the two atoms of one dimer (Ge–Br and Ge–H)", "note": "Its own record lists a doubt.", "r²SCAN+rVV10": 2.4, "CCSD(T) on a cluster": 2.4, "HSE06-D3(BJ)": 2.42, "rev-vdW-DF2": 2.07, "RPBE": 1.72, "ωB97M-V": 2.48}, {"member": "(110), at two bonded surface atoms (Ge–Br and Ge–H)", "r²SCAN+rVV10": 2.37, "CCSD(T) on a cluster": 2.42, "HSE06-D3(BJ)": 2.4, "rev-vdW-DF2": 2.02, "RPBE": 1.72, "ωB97M-V on a cluster": 2.44}, {"member": "(111), at two neighbouring top atoms (Ge–Br and Ge–H)", "r²SCAN+rVV10": 2.67, "HSE06-D3(BJ)": 2.74, "rev-vdW-DF2": 2.58, "RPBE": 2.16}], "agreement": {"margin": 0.03, "all methods but RPBE and CCSD(T) on a cluster and ωB97M-V on a cluster": {"on_each_member's_sign": {"agree": 5, "disagree": 0}, "on_each_pair's_order": {"agree": 8, "disagree": 0, "too_close_to_tell": 2}}, "all methods": {"on_each_member's_sign": {"agree": 5, "disagree": 0}, "on_each_pair's_order": {"agree": 8, "disagree": 1, "too_close_to_tell": 1}}, "HSE06-D3(BJ) against r²SCAN+rVV10": {"on_each_member's_sign": {"agree": 5, "disagree": 0}, "on_each_pair's_order": {"agree": 8, "disagree": 0, "too_close_to_tell": 2}, "mean_difference": 0.056, "mean_absolute_difference_as_percent_of_the_mean_size": 2.2, "mean_absolute_difference_in_changes_between_members_as_percent_of_their_mean_size": 26.3}, "rev-vdW-DF2 against r²SCAN+rVV10": {"on_each_member's_sign": {"agree": 5, "disagree": 0}, "on_each_pair's_order": {"agree": 8, "disagree": 0, "too_close_to_tell": 2}, "mean_difference": -0.204, "mean_absolute_difference_as_percent_of_the_mean_size": 8.1, "mean_absolute_difference_in_changes_between_members_as_percent_of_their_mean_size": 100.0}, "RPBE against r²SCAN+rVV10": {"on_each_member's_sign": {"agree": 5, "disagree": 0}, "on_each_pair's_order": {"agree": 8, "disagree": 0, "too_close_to_tell": 2}, "mean_difference": -0.6, "mean_absolute_difference_as_percent_of_the_mean_size": 23.9, "mean_absolute_difference_in_changes_between_members_as_percent_of_their_mean_size": 67.1}, "CCSD(T) on a cluster against r²SCAN+rVV10": {"on_each_member's_sign": {"agree": 2, "disagree": 0}, "on_each_pair's_order": {"agree": 0, "disagree": 0, "too_close_to_tell": 1}, "mean_difference": 0.025, "mean_absolute_difference_as_percent_of_the_mean_size": 1.0, "mean_absolute_difference_in_changes_between_members_as_percent_of_their_mean_size": null}}}, {"quantity": "the reaction energy, in eV", "methods_and_checks": [{"for": ["(001)-2×1 with rebonded SB steps, at two neighbouring rebonded atoms at a step's foot (Ge–Br and Ge–H)", "(111), at two neighbouring top atoms (Ge–Br and Ge–H)"], "about": "Plane-wave PAW DFT on slabs in the DFT code, with no zero-point terms. A learned potential proposed the structures, r²SCAN+rVV10 converged them, and any other method is a single point on those. This sort of step missed our check against measurements. Against 6 measured barriers to the desorption of H₂ from Si, Ge and diamond, and of HCl and HBr from Ge, with zero-point terms added and the lowest of our mechanisms for each, r²SCAN+rVV10 was off by 0.33 eV on average (15% of their mean size), and too high in 4. On the same structures the error was 0.34 eV (15%) in HSE06-D3(BJ), 0.43 eV (19%) in rev-vdW-DF2, 0.49 eV (21%) in RPBE. Of 8 differences over 0.3 eV between those cases, r²SCAN+rVV10 had the right sign in 8, and was off by 0.63 eV (39%) on average. Most of the references rest on desorption peaks with an assumed prefactor, and are uncertain by about 15%. The largest misses, on diamond, are each for one mechanism. RPBE has no dispersion term, so can put a state that dispersion binds, as it does a large adsorbed molecule, far too high. The methods' agreement is therefore also counted without it."}, {"for": ["(001)-2×1 with unrebonded SB steps, at two neighbouring atoms of a step's edge (Ge–Br and Ge–H)", "(001)-2×1, at the two atoms of one dimer (Ge–Br and Ge–H)", "(110), at two bonded surface atoms (Ge–Br and Ge–H)"], "about": "Plane-wave PAW DFT on slabs in the DFT code, with no zero-point terms. A learned potential proposed the structures, r²SCAN+rVV10 converged them, and any other method is a single point on those. This sort of step missed our check against measurements. Against 6 measured barriers to the desorption of H₂ from Si, Ge and diamond, and of HCl and HBr from Ge, with zero-point terms added and the lowest of our mechanisms for each, r²SCAN+rVV10 was off by 0.33 eV on average (15% of their mean size), and too high in 4. On the same structures the error was 0.34 eV (15%) in HSE06-D3(BJ), 0.43 eV (19%) in rev-vdW-DF2, 0.49 eV (21%) in RPBE. Of 8 differences over 0.3 eV between those cases, r²SCAN+rVV10 had the right sign in 8, and was off by 0.63 eV (39%) on average. Most of the references rest on desorption peaks with an assumed prefactor, and are uncertain by about 15%. The largest misses, on diamond, are each for one mechanism. RPBE has no dispersion term, so can put a state that dispersion binds, as it does a large adsorbed molecule, far too high. The methods' agreement is therefore also counted without it. A value “on a cluster” is a hybrid's on the slab, corrected to the named method on a cluster that is cut from it, and so isn't independent of that hybrid's."}], "members": [{"member": "(001)-2×1 with rebonded SB steps, at two neighbouring rebonded atoms at a step's foot (Ge–Br and Ge–H)", "note": "Its own record lists a doubt.", "r²SCAN+rVV10": 2.56, "HSE06-D3(BJ)": 2.62, "rev-vdW-DF2": 2.4, "RPBE": 2.06}, {"member": "(001)-2×1 with unrebonded SB steps, at two neighbouring atoms of a step's edge (Ge–Br and Ge–H)", "note": "Its own record lists a doubt.", "r²SCAN+rVV10": 2.54, "HSE06-D3(BJ)": 2.64, "rev-vdW-DF2": 2.45, "RPBE": 1.88}, {"member": "(001)-2×1, at the two atoms of one dimer (Ge–Br and Ge–H)", "note": "Its own record lists a doubt.", "r²SCAN+rVV10": 2.4, "CCSD(T) on a cluster": 2.4, "HSE06-D3(BJ)": 2.42, "rev-vdW-DF2": 2.07, "RPBE": 1.72, "ωB97M-V": 2.48}, {"member": "(110), at two bonded surface atoms (Ge–Br and Ge–H)", "r²SCAN+rVV10": 2.37, "CCSD(T) on a cluster": 2.42, "HSE06-D3(BJ)": 2.4, "rev-vdW-DF2": 2.02, "RPBE": 1.56, "ωB97M-V on a cluster": 2.44}, {"member": "(111), at two neighbouring top atoms (Ge–Br and Ge–H)", "r²SCAN+rVV10": 2.67, "HSE06-D3(BJ)": 2.74, "rev-vdW-DF2": 2.58, "RPBE": 2.15}], "agreement": {"margin": 0.03, "all methods but RPBE and CCSD(T) on a cluster and ωB97M-V on a cluster": {"on_each_member's_sign": {"agree": 5, "disagree": 0}, "on_each_pair's_order": {"agree": 8, "disagree": 0, "too_close_to_tell": 2}}, "all methods": {"on_each_member's_sign": {"agree": 5, "disagree": 0}, "on_each_pair's_order": {"agree": 8, "disagree": 1, "too_close_to_tell": 1}}, "HSE06-D3(BJ) against r²SCAN+rVV10": {"on_each_member's_sign": {"agree": 5, "disagree": 0}, "on_each_pair's_order": {"agree": 8, "disagree": 0, "too_close_to_tell": 2}, "mean_difference": 0.056, "mean_absolute_difference_as_percent_of_the_mean_size": 2.2, "mean_absolute_difference_in_changes_between_members_as_percent_of_their_mean_size": 26.3}, "rev-vdW-DF2 against r²SCAN+rVV10": {"on_each_member's_sign": {"agree": 5, "disagree": 0}, "on_each_pair's_order": {"agree": 8, "disagree": 0, "too_close_to_tell": 2}, "mean_difference": -0.204, "mean_absolute_difference_as_percent_of_the_mean_size": 8.1, "mean_absolute_difference_in_changes_between_members_as_percent_of_their_mean_size": 100.0}, "RPBE against r²SCAN+rVV10": {"on_each_member's_sign": {"agree": 5, "disagree": 0}, "on_each_pair's_order": {"agree": 8, "disagree": 0, "too_close_to_tell": 2}, "mean_difference": -0.634, "mean_absolute_difference_as_percent_of_the_mean_size": 25.3, "mean_absolute_difference_in_changes_between_members_as_percent_of_their_mean_size": 102.6}, "CCSD(T) on a cluster against r²SCAN+rVV10": {"on_each_member's_sign": {"agree": 2, "disagree": 0}, "on_each_pair's_order": {"agree": 0, "disagree": 0, "too_close_to_tell": 1}, "mean_difference": 0.025, "mean_absolute_difference_as_percent_of_the_mean_size": 1.0, "mean_absolute_difference_in_changes_between_members_as_percent_of_their_mean_size": null}}}]}